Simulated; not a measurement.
{"formula": "GdCo3B2", "space_group": "P6/mmm", "property": "orbital make-up of the electronic states", "method": {"name": "r²SCAN, with Löwdin's projections of the states", "program": "our DFT code", "known_error": "In our tests on 61 crystals, our DFT code and VASP agreed within 0.05 eV on a centre and 1 point on a share nine times in ten, but another choice of orbitals often changes a share by 10 to 60% of itself, and typically moves a centre by 0.1 eV, or by 0.3 for an early metal's d and 0.7 for a metal's p."}, "notes": ["Our DFT code projects the states on free atoms' orbitals, made orthogonal by Löwdin's method, and our own script averages over energy, so counts and shares are approximate.", "A shell's centre is the mean energy of the middle 80% of its filled states, over all its element's atoms, and its marks are the means around their 10% and 90% points. Its count includes its share of the bonds, so a formally empty shell has one too.", "r²SCAN puts Gd's filled 4f states about 3 eV too high, and its empty ones too low.", "Energies are from the Fermi level, and states are counted down to −12 eV, or −17 for Gd 5d and B 2p. A shell may have gaps between its marks, so its centre is a mean and needn't be a level. Weight in a distant band can pull a mark far out, and the centre too.", "Densities of states are of both spins, and are converged to about 5%, except beside narrow peaks and in dips. Those at the Fermi level are averaged over about 0.1 eV, so beside a steep edge they take in its tail.", "The rest of the states lies in shells that aren't named, such as most elements' outer s, or in no orbital, as between the atoms. Most metals' empty p shells aren't projected on, so their neighbours' counts and shares take in part of that weight.", "The d shell of Gd is wide enough to take in part of the neighbours' states, so its weight in the filled states and at the Fermi level can be too high.", "These states are calculated without spin–orbit coupling, which would split Gd 4f.", "The remaining notes are on the crystal's structure and ground state.", "r²SCAN puts the magnetic metals Cr, Fe and Co too low in energy beside many of their compounds, so one that has been made can seem unstable, most of all where that element is among its competing phases.", "A non-collinear magnetic order, of which none was calculated, may be lower.", "r²SCAN can give a metal moments that are too large, or that the real one lacks, and can choose the wrong order."], "caution": "The crystal's structure or ground state is in some doubt; see the notes after the results.", "values": {"filled_shells": {"Gd 5d": {"electrons_per_atom": 2.3, "centre_eV": -2.93, "lower_mark_eV": -7.5, "upper_mark_eV": -0.7}, "Gd 4f": {"electrons_per_atom": 7.1, "centre_eV": -4.37, "lower_mark_eV": -4.6, "upper_mark_eV": -4.1}, "Co 3d": {"electrons_per_atom": 7.8, "centre_eV": -2.12, "lower_mark_eV": -4.4, "upper_mark_eV": -0.7}, "B 2p": {"electrons_per_atom": 2.6, "centre_eV": -3.84, "lower_mark_eV": -6.4, "upper_mark_eV": -1.3}}, "states_at_the_fermi_level_per_eV_per_atom": 0.34, "mean_states_per_eV_per_atom_in_ranges_from_the_fermi_level": {"−1.5 to 0 eV": 1.19, "−0.3 to 0 eV": 0.44, "0 to 0.3 eV": 0.21, "0 to 1.5 eV": 0.48}, "shares_at_the_fermi_level_percent": {"Co 3d": 59, "B 2p": 19, "Gd 5d": 11, "Gd 4f": 1, "the rest": 9}, "states_at_the_fermi_level_per_eV_per_atom_of_its_element": {"Gd 5d": 0.22, "Gd 4f": 0.03, "Co 3d": 0.41, "B 2p": 0.2}}, "structure": {"cell": {"a": 5.062, "c": 2.936}, "sites": [["Gd", "1a", 0, 0, 0], ["Co", "3g", 0.5, 0, 0.5], ["B", "2c", "1/3", "2/3", 0]], "relaxed_in": "r²SCAN", "starting_structure": "a measured one from the Crystallography Open Database"}, "ground_state": {"method": "r²SCAN", "program": "our DFT code", "energy_above_hull_meV_per_atom": 36, "magnetic_order": "antiferromagnetic", "kind_of_order_is_decided_in_this_method": false}, "notes_on_the_results": {"notes": ["Within 1.5 eV of the Fermi level the density of states, per eV and atom and averaged over about 0.1 eV, is highest (1.99) at −1.40 eV. It stays above half of that from −1.88 to −0.68 eV, which reaches beyond those 1.5 eV. Within 1.5 eV of the Fermi level it is lowest (0.16) at +0.25 eV.", "The remaining notes are on the crystal's structure and ground state.", "The magnetic order is undecided, since the lowest states are too close to rank with confidence."]}, "run_times": {"this_property": ["Our DFT code, r²SCAN single point with density of states (12 atoms, 336 k-points, 2,288-point k-mesh for the density of states, spin-polarised): 87 s on 16 vCPUs (AMD EPYC)."]}}